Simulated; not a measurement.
{"property": "adsorption energy", "adsorbate": "S", "adsorbate_name": "sulfur atom", "adsorbate_formula": "S", "surface": "bare RuAl(110)", "series": ["Adsorption of single atoms on bare RuAl(110), changing the element", "Adsorption of S on bare silicides and aluminides, changing the compound"], "definition": "The energy of the slab with one adsorbate, less those of the relaxed clean slab and the free adsorbate, so that a negative one means binding. It has no zero-point, thermal or spin–orbit term.", "method": "Plane-wave PAW DFT, with a dipole correction and Gaussian smearing of 0.2 eV, extrapolated to none. r²SCAN+rVV10 relaxed the slabs at a cutoff of 570 eV with a shifted 2×2 mesh, and their energies are single points with a Γ-centred 3×3 mesh. rev-vdW-DF2, vdW-DF2 and RPBE each relaxed the lowest structure and its references again, with no search of its own (so a looser form may be lower in it) and with the slab scaled to its own lattice, at 510 eV (570 for vdW-DF2). The free adsorbate is in a box, at Γ with 0.01 eV of smearing. The DFT code's cutoffs are the middle of a smooth edge, and its single points have its search for lower electronic states. The slab's runs have no spin, though r²SCAN+rVV10 would lower the clean one's free energy at this smearing by 0.04 eV by making it magnetic, which is probably an artefact.", "slab": "The slab was cut from the bulk crystal, with 4 atomic layers. The lowest 2 are held at the bulk's places. Its cell has 32 Ru and 32 Al, and one adsorbate on one side, which is 1.00 per nm².", "search": "The learned potential PET-MAD with D3 and another learned potential proposed poses from 128 starts and 8 further moves. DFT took a few steps in 3 trials, and went on to relax 3. The search didn't look for reactions with the surface or for sites beneath it, which may lie lower. Starts were put in contact, so a barrier may lie between the gas and a structure here.", "known_errors": "Against 21 measured energies of atoms, CH₃, CO and NO on late transition metals, most at a higher coverage than ours, r²SCAN+rVV10 failed our check. It missed them by 0.55 eV on average (23% of their mean), always binding too strongly, and changes between like cases by 0.14 eV (38%). The other methods' errors in the energies were 20% in rev-vdW-DF2, 8% in vdW-DF2 and 8% in RPBE. For CO and NO alone r²SCAN+rVV10's error was 51%, and it put CO on another site on 4 of 5 metals where it is measured on top. None of those adsorbates had S. Against the RPA on its own structures, on Cu, Ru, Mo and TiN, r²SCAN+rVV10 bound molecules more strongly by 0.42 eV on average (44%, in 38 cases), and atoms and radicals by 0.45 eV (12%, in 17). rev-vdW-DF2 did so by 21% and 13%. In 70 random cases, two searches that were at least as thorough as this one differed by over 0.05 eV in five (by up to 1.2 eV, or about 50%), and in a sixth only one of them found a minimum with the molecule whole. So a lower structure is missed in a few per cent or more. In 25 cases, 1.3 to 2 times the area moved the energy by 0.02 eV on average (1%), and 0.19 at most. On ten metallic faces two more held layers moved CO's and O's energies by 0.06 eV on average (2%), and by 0.13 at most.", "adsorption_energy_eV": {"r²SCAN+rVV10": -5.51, "rev-vdW-DF2": -5.39, "vdW-DF2": -4.52, "RPBE": -4.84}, "in_r²SCAN+rVV10": {"geometry": {"about": "A bond here is a distance within 0.4 Å of the sum of two covalent radii, or 0.3 Å with H.", "binding": "It is bonded to 1 Al and 2 Ru of the surface, in a hollow with no atom of the next layer beneath it.", "bonds_to_the_surface": {"adsorbate S to surface Ru": {"ang": [2.26, 2.26], "bond_index_ICOBI": [0.6, 0.6]}, "adsorbate S to surface Al": {"ang": [2.4], "bond_index_ICOBI": [0.59]}}, "height_of_its_lowest_S_over_the_outermost_Al_and_Ru_ang": 1.67, "largest_move_in_the_slab_but_for_H_ang": {"Al": 0.1}, "shortest_distance_to_its_periodic_images_ang": 10.31}, "parts_of_the_energy_eV": {"straining_the_slab": 0.16, "joining_the_two_in_those_shapes": -5.67}, "rVV10's_term_within_the_whole_eV": -0.18, "bader_charges_e": {"net_on_the_adsorbate's_atoms": -0.79, "at_its_closest_bonds_before_and_after": {"surface Ru": [-1.84, -1.4], "surface Al": [1.72, 1.99]}}, "work_function_clean_and_covered_eV": [4.82, 4.94], "d_band_centre_of_the_clean_site_from_the_fermi_level_eV": {"Ru": -0.92}, "moments_muB": {"free_adsorbate": 2.0, "clean_slab": 0.0, "slab_with_the_adsorbate": 0.0, "of_which_on_the_adsorbate_by_hirshfeld": 0.0}, "vibrations": {"about": "Harmonic and unscaled. The slab is fixed but for atoms bonded to the adsorbate (unless 6.5 or more times as heavy as their partner), so some modes are partly the slab's. The zero-point change is with all of it fixed. The adsorbed list has only modes with over 12% of their kinetic energy on the adsorbate. Modes against the surface are rough, and those under 100 cm⁻¹ aren't listed.", "adsorbed_per_cm": [399], "change_of_zero_point_energy_on_adsorption_eV": 0.04}, "other_relaxed_structures": [{"binding": "It is bonded to 2 Ru of the surface.", "closest_bonds": ["adsorbate S to surface Ru, 2.23 Å", "adsorbate S to surface Ru, 2.23 Å"], "energy_from_the_same_zero_eV": -5.48}, {"binding": "It is bonded to 2 Al and 2 Ru of the surface.", "closest_bonds": ["adsorbate S to surface Ru, 2.51 Å", "adsorbate S to surface Ru, 2.51 Å"], "energy_from_the_same_zero_eV": -5.35}], "structure": {"about": "In Å, from the slab's nearest atom, with z along the outward normal.", "cell_ang": [[11.907, 0.0, 0.0], [-5.954, 8.42, 0.0], [0.0, 0.0, 23.0]], "adsorbate": ["S 1.53 0.49 1.60"], "nearest_atoms_of_the_slab": ["Ru 0.00 0.00 0.00", "Ru 3.06 0.00 0.00", "Al 1.53 2.21 -0.07", "Al 1.53 -2.13 -0.10", "Al 1.53 0.00 -2.14", "Al 4.53 2.15 -0.10", "Al -1.47 2.15 -0.10", "Al 4.48 -2.10 -0.07", "Al -1.43 -2.10 -0.07", "Ru 3.01 2.10 -2.15"]}}, "as_the_other_functionals_relaxed_it": {"rev-vdW-DF2": {"lattice_longer_by_percent": 0.5, "bond_from_its_S_to_Ru_ang": 2.29}, "vdW-DF2": {"lattice_longer_by_percent": 2.7, "bond_from_its_S_to_Ru_ang": 2.38}, "RPBE": {"lattice_longer_by_percent": 1.5, "bond_from_its_S_to_Ru_ang": 2.3}}, "orbital_levels_from_the_vacuum_eV": {"about": "An empty level within 1.2 eV of the vacuum is left out.", "r²SCAN+rVV10": {"free_adsorbate": {"highest_filled": -6.37, "lowest_empty": -5.07}}}, "runs_below": "They are those on the slab with its adsorbate, and any that ran out of memory. The references' had like inputs, and are left out with their warnings. The first steps were stopped after six on purpose, which the DFT code can call a failure.", "run_times": ["relaxations with a learned potential, and not DFT (65 atoms): 6 s on one shared H100.", "search for poses with the learned potential PET-MAD-S 1.6.0 and D3 (65 atoms): 286 s on 16 vCPUs (AMD EPYC).", "r²SCAN+rVV10 first steps from several poses in the DFT code (65 atoms): 230 s on 8 vCPUs (Intel Xeon).", "r²SCAN+rVV10 forces at displaced structures, for vibrations, in the DFT code, 2 runs (65 atoms): 634 to 795 s each on 8 vCPUs (AMD EPYC).", "r²SCAN+rVV10 single point, 3 runs (65 atoms): 178 to 702 s each on 8 vCPUs (AMD EPYC, Intel Xeon).", "rev-vdW-DF2 relaxation (65 atoms): 119 s on 8 vCPUs (AMD EPYC).", "rev-vdW-DF2 single point (65 atoms): 74 s on 8 vCPUs (Intel Xeon).", "vdW-DF2 relaxation (65 atoms): 146 s on 8 vCPUs (AMD EPYC).", "vdW-DF2 single point (65 atoms): 68 s on 8 vCPUs (AMD EPYC).", "RPBE relaxation (65 atoms): 42 s on 8 vCPUs (AMD EPYC).", "RPBE single point (65 atoms): 34 s on 8 vCPUs (AMD EPYC)."]}